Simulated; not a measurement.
{"title": "Selective deposition: MoCl₅ [molybdenum pentachloride] on a layer of the inhibitor BuCCH [1-hexyne] on bare TiN(100)", "layer": {"each_molecule_binds_by": "BuCCH → C₆H₉* + ½ H₂", "molecules_in_the_full_cell": 10, "molecules_per_nm2": 5.6, "note": "The layer is taken as given here, whether or not it would form and last at a process's temperature."}, "notation": "A star marks what is bound to the surface, and an inhibitor's group is written as its formula in square brackets.", "series": [{"series": "Selective deposition: MoCl₅ [molybdenum pentachloride] on a layer of BuCCH [1-hexyne] on each surface", "what_changes": "the surface"}, {"series": "Selective deposition: each precursor on a layer of BuCCH [1-hexyne] on bare TiN(100)", "what_changes": "the precursor"}, {"series": "Selective deposition: MoCl₅ [molybdenum pentachloride] on a layer of each inhibitor on bare TiN(100)", "what_changes": "the inhibitor"}], "method": {"slab": "The slab was cut from the bulk crystal, with 4 atomic layers. The lowest 2 are held at the bulk's places. Its pattern was then repeated in a wider cell. Learned potentials proposed the layer's packing. For this record DFT relaxed all but the 80 held atoms of the slab's 310 (Ti₈₀C₆₀H₉₀N₈₀), in a periodic cell of 13.36 by 13.36 Å at 90° (1.78 nm²) that is 32.5 Å high. Those atoms and that height are the full layer's.", "dft": "Plane-wave PAW DFT, with a cutoff of 510 eV (around which the plane waves fade out), a 2×2 mesh of k-points shifted from Γ by 0.5 and 0.5 of a step, Gaussian smearing of 0.2 eV and a dipole correction. Each gas is one molecule in a box, at the same cutoff. Structures were converged on r²SCAN+rVV10's own forces, to 0.05 eV/Å, or at worst 0.1, unless a doubt says otherwise, by our optimiser, in which a learned potential only chooses the next point. Each energy is then a single point with a search for lower electronic states, magnetic ones included. The values in optB88-vdW and rev-vdW-DF2 are such single points on r²SCAN+rVV10's structures, and not those methods' own minima or saddles.", "search": "The structures were proposed by the potential PET-MAD (PET-MAD-S 1.6, learned from r²SCAN without spin), with D3(BJ) added. For binding, the whole precursor was dropped on the layer from up to 32 starts, and the lowest were briefly annealed with the layer. A reaction's own start counts as bound too, unless the potential's way in to it has a hump that would hinder it. A lower start behind such a hump is noted, or listed as a reaction if it binds by over 1.8 eV. Each search's energies count from the lowest, in DFT, of a few forms of the layer alone, among them any lower one that it had itself made. These reactions were searched, unless a note says otherwise: the sort that is fastest on the clean face and up to two others, at the roomiest places that the layer leaves, and the likeliest of a few sorts of attack on the inhibitor. For each, the precursor was lowered into the layer from up to 32 starts, held with its bonds half made, and annealed. The lowest structures were climbed to saddles, or scanned along those bonds. Where the top was low, the precursor was also drawn back out by stages, to look for a higher point on its way in. DFT then converged the best path's top and its products, but didn't follow the path between them. A saddle has a negative curvature in DFT along the reacting bonds, and may have soft unstable motions besides. Where none was reached, the top is a structure that springs held, without the springs' energy, which can lie above or below the true saddle. Where the way in has a top too, the values are for the one whose free energy at 500 K is estimated to be higher, and each rate takes whichever is higher by its own method and temperature. A second learned potential also annealed some of the best structures, and its structure is used where DFT found that clearly lower. A lower pose or path, or another reaction altogether, may exist.", "warnings": "The optimiser's points go through the program's interface for dynamics, which can warn of a trajectory's energy whenever the search jumps to an unrelated structure. A real change of electronic state at a given structure shows against its single point, and is then listed as a doubt.", "states": "All of these are r²SCAN+rVV10's, unless a key names another method. An atom's number is its place in the cell, and a bonded neighbour is any atom within about 1.3 times the sum of the covalent radii, which at a saddle can be a mere contact. Energies count from the surface before the step, with any arriving gas far away. Atoms' moments are Hirshfeld's. The dipole is the whole cell's, and is positive where its positive end is on top. The room above a site is the mean distance to the inhibitors' nearest heavy atom from points 1.5, 3 and 4.5 Å above it, each counted up to 6 Å. Positions are those of the precursor and the atoms that hold it, with the vacuum along +z.", "rates": "Rates are by transition-state theory, from each named method's energies on r²SCAN+rVV10's structures, with a value for each temperature. The spread is the range of the methods' logarithms. rev-vdW-DF2 and optB88-vdW are close kin, so their agreement shows little. Gases are ideal, with their translation, rigid rotation, symmetry number and spin. Vibrations from the clean face are r²SCAN+rVV10's harmonic ones for the same sort of state without the inhibitor, so they leave out any entropy that crowding takes. Estimated vibrations come from a rule of ours, which turns a gas's rigid motions into soft vibrations and is fitted to calculated ones, so their prefactors are only typical ones. On 919 calculated states, most of them outside that fit, it misses the free energy's thermal part by 12% on average (about 13-fold in a rate at 280 °C), and by far more with bulky ligands, so it's shifted to match a like calculated state where there is one. Every site is taken to cover 0.2 nm², to match the calculated one, to ignore its neighbours and to trap each molecule that strikes it while it's empty. Desorption follows from that by detailed balance. “At once” marks a constant over kT/h, about 10¹³ s⁻¹, where this theory fails and no spread is given. A reaction's rate is how fast an unreacted site is converted for good, if that were its only reaction. A product can fall back until its by-product leaves, or until a further step uses it up, which is assumed to take a second. Only the time that a site spends unreacted is counted, unless a reaction's note says otherwise, so a rate can exceed that step's. The rate includes the wait for a molecule, so it can't exceed the collisions, and methods that all reach that limit may still differ on the barrier. Tunnelling, other conformers and a weakly bound molecule's free gliding are left out, so the spread isn't the whole error. These are single steps on an ideal face, and not rates of growth. An unbonded top on the way in has a loose molecule's estimate, plus 0.14 eV at 500 K, which is the mean excess of six such tops' own vibrations on oxides."}, "known_errors": ["This method's transition states missed our check against measurements: r²SCAN+rVV10 put 18 of 19, mostly of small molecules on silicon and metals, lower against the gas than experiments do, and was off by 0.38 eV on average (76% of their mean size, or 3.7 decades in a rate at 250 °C), and rev-vdW-DF2 by 0.30 eV (59%). A second check judged r²SCAN+rVV10's mean errors by pass marks that we fixed beforehand. Its measurements are mostly of small molecules, and its desorptions mostly of weakly bound ones, near 200 K. The 55 free-energy barriers to desorption from metals were 22% off, mostly too high, which passes, but is no better than guessing one value for all (rev-vdW-DF2 was 30% off, mostly too low, and misses). Without Au and Ag r²SCAN+rVV10's error is 32%, which would miss. The 31 on bare oxides and graphite were 18% off, which passes (rev-vdW-DF2 was 29% off, and misses). The 20 prefactors of desorption were 1.5 decades off, mostly too high, which only just passes, but is no better than guessing one value for all. The 16 free-energy barriers to a first reaction on metals were 26% off, mostly too low, which misses (rev-vdW-DF2 was 26% off, mostly too low, and misses). The 14 free-energy barriers to a layer's decomposition on metals were 51% off, mostly too high, which misses, and is no better than guessing one value for all (rev-vdW-DF2 was 50% off, and misses). The worst was four times too high, in a perfect layer that left its fragments no free site, and 3 more layers gave no value. The 10 chances that a precursor reacts at a collision were 4.2 decades off, too high in 8, which misses, and is no better than guessing one value for all (rev-vdW-DF2 was 4.0 decades off, too high in 8, and misses). About half of those references are our estimates from the dose that saturates a face, whereas the calculation is for its best site. The 12 chances that H₂ or CH₄ reacts at a collision with a metal were 1.6 decades off, too high in 12, which passes (rev-vdW-DF2 was 1.0 decades off, too high in 10, and passes). The 43 full layers' densities were 27% off, which misses. On metals the outcome was right for 42 of 43 molecules that react on heating, and 18 of 27 that leave whole, which misses. Another 5 of its slowest cases hadn't ended. No rate was checked for a precursor of Mo, Ru or Hf, on a native oxide, or for any precursor on a layer.", "The layer is one packing in a small periodic cell, on an ideal slab, and a missing molecule repeats in every cell. A real layer has a range of gaps, and boundaries and dirt, and can spread aside to make room. A co-reactant can also change it, as by hydrolysing a silane's remaining ligands. So these numbers don't say whether a real film grows. No barrier in a layer has been checked against a measurement.", "Forty cases on layers were searched again, from another seed and with twice the effort. In r²SCAN+rVV10, 76 bound states moved by 0.06 eV on average (5% of the binding), and three were lower by 0.2 to 0.9 eV. 126 reactions' tops moved by 0.15 eV (13% of their mean distance from the gas's level): 12 were lower by 0.2 to 1.3 eV, and 14 higher by 0.2 to 1.0. So the fastest rate at 250 °C moved over a hundredfold on 17 of 75 faces. Both searches share their potentials and their rules for sites, and can miss the same path.", "Outside the rates, energies are electronic ones, extrapolated to no smearing, with no zero-point, thermal or entropy terms and no spin–orbit coupling. They hold for this slab and coverage, and the slab's size wasn't varied for this case.", "These are calculated steps on ideal slabs, and no forecast of whether or where a film grows, even where the methods agree. A rule that we built on such steps called 22 of 50 published cases of selective deposition rightly (44%), where always saying “no selectivity” gets 25."], "on_the_full_layer": {"the_layer_alone": {"room_above_the_roomiest_site_Å": 2.3, "work_function_eV": 3.55, "dipole_e_Å": -1.08}, "binding": {"doubts": ["Some of these results are doubtful; see the notes after them."], "value": {"quantity": "adsorption energy of the whole precursor, which is negative where it binds", "eV": {"r²SCAN+rVV10": -1.23, "optB88-vdW": -1.21, "rev-vdW-DF2": -0.96}, "agreement": "The slab's 3 methods with dispersion agree on the sign, and span 0.27 eV, or 22% of r²SCAN+rVV10's value."}, "held_by": "the charge that it has traded with the surface, with no bond or hydrogen bond, going by distances", "shortest_distances_Å": {"its Cl to an inhibitor's H": 2.77}, "height_of_its_Mo_above_the_undisturbed_layer's_highest_heavy_atom_Å": 2.5, "bader_charge_of_the_bound_molecule_e": -0.57, "notes_on_the_results": {"doubts": ["The whole precursor binds more strongly once it has entered between the inhibitors, which is listed as a reaction.", "The bound precursor is partly or wholly an ion, with no bond to the face or the layer. Such ions repel, so this binding holds only for about one to a cell, and doesn't show that they would fill the sites. No hybrid checked that transfer of charge, which semilocal functionals tend to overstate."]}}, "reactions": [{"sort": "scission of its Mo–Cl bond", "equation": "MoCl₅ → MoCl₄* + Cl*"}, {"sort": "the whole precursor's entry between the inhibitors, to bind there", "equation": "MoCl₅ → MoCl₅*, between the inhibitors"}], "not_searched": ["No attack on the inhibitor was searched, since none of the usual sorts suits it and this precursor."], "rates": {"celsius": [250, 400, 550], "gas_pressure_Pa": 10, "log10_collisions_with_a_site_per_second": [4.1, 4.1, 4.0], "the_whole_molecule": {"vibrations": "estimated", "entropy_of_adsorption_J_per_mol_K_at_400_C_and_1_bar": -172, "desorption": {"log10_prefactor_per_second_at_400_C": 16.8, "arrhenius_activation_energy_eV_at_400_C": {"r²SCAN+rVV10": 1.09, "rev-vdW-DF2": 0.82, "optB88-vdW": 1.06}, "log10_rate_constant_per_second": {"r²SCAN+rVV10": [6.3, 8.7, 10.2], "rev-vdW-DF2": [9.0, 10.7, 11.8], "optB88-vdW": [6.6, 8.9, 10.3], "spread": [2.7, 2.0, 1.6]}}, "log10_share_of_sites_taken_if_it_did_not_react": {"r²SCAN+rVV10": [-2.2, -4.6, -6.1], "rev-vdW-DF2": [-4.8, -6.7, -7.8], "optB88-vdW": [-2.4, -4.8, -6.3], "spread": [2.6, 2.1, 1.7]}}, "reactions": [{"equation": "MoCl₅ → MoCl₄* + Cl*"}, {"equation": "MoCl₅ → MoCl₅*, between the inhibitors"}]}}, "on_the_layer_with_one_molecule_missing": {"the_layer_alone": {"room_above_the_roomiest_site_Å": 2.1, "work_function_eV": 3.58, "dipole_e_Å": -1.09}, "binding": {"doubts": ["Some of these results are doubtful; see the notes after them."], "value": {"quantity": "adsorption energy of the whole precursor, which is negative where it binds", "eV": {"r²SCAN+rVV10": -1.69, "optB88-vdW": -1.6, "rev-vdW-DF2": -1.29}, "agreement": "The slab's 3 methods with dispersion agree on the sign, and span 0.40 eV, or 24% of r²SCAN+rVV10's value."}, "held_by": "the charge that it has traded with the surface, with no bond or hydrogen bond, going by distances", "shortest_distances_Å": {"its Cl to an inhibitor's H": 2.76}, "height_of_its_Mo_above_the_undisturbed_layer's_highest_heavy_atom_Å": 0.9, "bader_charge_of_the_bound_molecule_e": -0.7, "notes_on_the_results": {"doubts": ["The bound precursor is partly or wholly an ion, with no bond to the face or the layer. Such ions repel, so this binding holds only for about one to a cell, and doesn't show that they would fill the sites. No hybrid checked that transfer of charge, which semilocal functionals tend to overstate."]}}, "reactions": [{"sort": "scission of its Mo–Cl bond", "equation": "MoCl₅ → MoCl₄* + Cl*"}], "not_searched": ["No attack on the inhibitor was searched, since none of the usual sorts suits it and this precursor."], "rates": {"celsius": [250, 400, 550], "gas_pressure_Pa": 10, "log10_collisions_with_a_site_per_second": [4.1, 4.1, 4.0], "the_whole_molecule": {"vibrations": "estimated", "entropy_of_adsorption_J_per_mol_K_at_400_C_and_1_bar": -172, "desorption": {"log10_prefactor_per_second_at_400_C": 16.8, "arrhenius_activation_energy_eV_at_400_C": {"r²SCAN+rVV10": 1.55, "rev-vdW-DF2": 1.14, "optB88-vdW": 1.45}, "log10_rate_constant_per_second": {"r²SCAN+rVV10": [1.9, 5.3, 7.4], "rev-vdW-DF2": [5.8, 8.3, 9.8], "optB88-vdW": [2.8, 6.0, 7.9], "spread": [3.9, 3.0, 2.4]}}, "log10_share_of_sites_taken_if_it_did_not_react": {"r²SCAN+rVV10": [0.0, -1.2, -3.3], "rev-vdW-DF2": [-1.7, -4.2, -5.8], "optB88-vdW": [0.0, -1.9, -3.9], "spread": [1.7, 3.0, 2.5]}}, "reactions": [{"equation": "MoCl₅ → MoCl₄* + Cl*"}]}}, "run_times": ["annealing of the layer with the learned potential PET-MAD and D3(BJ), 2 runs (295 to 310 atoms): 597 to 1,050 s each on 32 vCPUs (AMD EPYC).", "search for the precursor's poses on the layer with the learned potential PET-MAD and D3(BJ), 2 runs (301 to 316 atoms): 640 to 960 s each on 32 vCPUs (AMD EPYC, Intel Xeon).", "search for the precursor's reaction in the layer with the learned potential PET-MAD and D3(BJ), 2 runs (301 to 316 atoms): 4,832 to 8,857 s each on 32 vCPUs (AMD EPYC, Intel Xeon).", "r²SCAN+rVV10 relaxation of a molecule in the DFT code, with the learned potential PET-MAD choosing the steps (6 atoms): 102 s on 8 vCPUs (AMD EPYC).", "r²SCAN+rVV10 single point of a molecule in the DFT code, with a search for lower electronic states (6 atoms): 49 s on 8 vCPUs (AMD EPYC).", "r²SCAN+rVV10 relaxation, with the learned potential PET-MAD choosing the steps, 4 runs (316 atoms): 514 to 2,163 s each on 60 vCPUs (AMD EPYC).", "anneals by molecular dynamics, and relaxations with a learned potential, and not DFT, 4 runs (301 to 316 atoms): 166 to 234 s each on one shared H100.", "r²SCAN+rVV10 single point, with a search for lower electronic states, 5 runs (316 atoms): 324 to 769 s each on 60 vCPUs (AMD EPYC, Intel Xeon).", "r²SCAN+rVV10 relaxation, with the learned potential PET-MAD choosing the steps, 4 runs (301 to 310 atoms): 278 to 1,719 s each on 32 vCPUs (AMD EPYC, Intel Xeon).", "r²SCAN+rVV10 single point, with a search for lower electronic states, 6 runs (295 to 310 atoms): 569 to 1,661 s each on 32 vCPUs (AMD EPYC, Intel Xeon).", "r²SCAN+rVV10 held relaxation, with the learned potential PET-MAD choosing the steps (316 atoms): 1,459 s on 60 vCPUs (AMD EPYC).", "r²SCAN+rVV10 search for a saddle in the DFT code, with the learned potential PET-MAD choosing the steps, 2 runs (316 atoms): 3,810 to 4,606 s each on 60 vCPUs (AMD EPYC, Intel Xeon).", "rev-vdW-DF2 single point, with a search for lower electronic states, 7 runs (295 to 316 atoms): 232 to 1,294 s each on 32 vCPUs (AMD EPYC, Intel Xeon).", "optB88-vdW single point, with a search for lower electronic states, 7 runs (295 to 316 atoms): 302 to 588 s each on 32 vCPUs (AMD EPYC, Intel Xeon).", "rev-vdW-DF2 single point of a molecule in the DFT code, with a search for lower electronic states (6 atoms): 35 s on 8 vCPUs (AMD EPYC).", "optB88-vdW single point of a molecule in the DFT code, with a search for lower electronic states (6 atoms): 52 s on 8 vCPUs (AMD EPYC).", "rev-vdW-DF2 single point, with a search for lower electronic states, 4 runs (316 atoms): 351 to 525 s each on 60 vCPUs (AMD EPYC).", "optB88-vdW single point, with a search for lower electronic states, 4 runs (316 atoms): 299 to 400 s each on 60 vCPUs (AMD EPYC, Intel Xeon).", "r²SCAN+rVV10 relaxation, with the learned potential PET-MAD choosing the steps, 2 runs (295 atoms): 650 to 1,273 s each on 16 vCPUs (Intel Xeon).", "r²SCAN+rVV10 search for a saddle in the DFT code, with the learned potential PET-MAD choosing the steps, 2 runs (301 atoms): 4,846 to 8,778 s each on 32 vCPUs (AMD EPYC, Intel Xeon).", "r²SCAN+rVV10 held relaxation, with the learned potential PET-MAD choosing the steps (301 atoms): 1,670 s on 32 vCPUs (AMD EPYC)."]}